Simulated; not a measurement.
{"formula": "CaMnSi2O6", "space_group": "C2/c", "property": "refractive index and optical absorption", "method": {"name": "r²SCAN+U by independent particles, moved to HSE06's gap, without excitons, local fields, phonons or spin–orbit coupling", "program": "dft", "known_error": "We have no test on magnets, and in our tests on 54 other crystals with direct gaps over 1.2 eV, it missed the refractive index measured below the gap by 3% on average."}, "notes": ["In a magnet one shift for all transitions is crude, and those within an ion's own shell, which colour many such crystals, are missing.", "The onsets share the error of HSE06's gap. We have no test on such salts of divalent manganese, and in our tests on ten ionic halides without moments, to which it gave 4 to 6 eV, HSE06 was 1.1 to 2.6 eV narrower than the measured band gap.", "The remaining notes are on the crystal's structure and ground state.", "In our tests on oxides of divalent Mn or Ni, the gap in r²SCAN with a U was mostly too narrow, by up to 1.8 eV.", "r²SCAN+U can choose the wrong magnetic order, or give one to a crystal that really has none."], "structure": {"cell": {"a": 9.952, "b": 9.127, "c": 5.287, "beta": 105.08}, "sites": [["Ca", "4e", 0, 0.1987, 0.25], ["Mn", "4e", 0, 0.5951, 0.25], ["Si", "8f", 0.2125, 0.092, 0.7619], ["O", "8f", 0.1206, 0.4067, 0.1548], ["O", "8f", 0.1367, 0.2434, 0.6703], ["O", "8f", 0.1519, 0.0191, 0.0012]], "relaxed_in": "r²SCAN+U (U = 1.7 eV on Mn)", "starting_structure": "a measured one from the Crystallography Open Database"}, "values": {"refractive_index_at_long_wavelengths": 1.71, "electronic_permittivity": 2.91, "refractive_index_at_589_nm": 1.72, "refractive_index_at_589_nm_by_polarisation": {"at 36° from c": 1.7, "along b": 1.72, "at 51° from a": 1.74}, "birefringence_at_long_wavelengths": 0.036, "birefringence_at_589_nm": 0.037, "abbe_number": 62, "onset_of_direct_absorption_at_1_per_μm_eV": 5.7, "onset_above_band_gap_eV": 1.07, "onset_of_direct_absorption_at_10_per_μm_eV": 7.53, "direct_absorption_at_589_nm_per_μm": 0, "efficiency_of_an_ideal_solar_cell_0.5_μm_thick_by_direct_absorption_percent": 0.0}, "measured": ["Measured: refractive index 1.719 (johannsenite, at 589 nm, middle principal value).", "Measured: refractive index 1.7 (johannsenite, at 589 nm, least principal value).", "Measured: refractive index 1.738 (johannsenite, at 589 nm, greatest principal value).", "Measured: refractive index 1.708 (johannsenite, at 589 nm, middle principal value)."], "ground_state": {"method": "r²SCAN+U", "program": "dft", "energy_above_hull_meV_per_atom": 0, "magnetic_order": "antiferromagnetic"}, "notes_on_the_results": {"notes": ["Every transition is moved up by 0.97 eV, which makes the least direct gap 4.85 eV, as in HSE06. The band gap in HSE06 is 4.63 eV, and without phonons nothing is absorbed between the two.", "The transition across r²SCAN+U's least direct gap, at Γ, is forbidden or nearly so: its Kane energy 2|p|²/m is under 0.01 eV. The first transition at that point whose mean Kane energy is 1 eV or more lies 1.81 eV higher.", "Direct absorption that is under 1 per μm, but can still matter in a thick piece, begins at the least direct gap of 4.85 eV.", "Some polarisation reaches 1 per μm at 5.65 eV, and at 5.73 eV all of them do, a spread of 0.08 eV.", "Up to 12 eV, the mean ε₂, smoothed, has a peak of 3.7 at 10.8 eV."]}, "run_times": {"this_property": ["HSE06 single point (20 atoms, 24 k-points, spin-polarised): 66 s on 16 vCPUs (AMD EPYC).", "r²SCAN+U single point with independent-particle optics, 2 runs (20 atoms, 180 k-points, spin-polarised): 36 s (1 k-point for the optics, 53 empty bands) and 13 min (74 empty bands) on 16 vCPUs (AMD EPYC).", "Together these used 3.8 vCPU-hours."]}}